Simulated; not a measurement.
{"fragment": "CoCp(CO)2", "formula": "CoC7H5O2", "covered_by": "(Cp)*, 5 in the cell, or 3.4 a nm²", "abbreviations": {"Cp": "cyclopentadienyl, C5H5"}, "face": "CoSi₂(111)", "about": "Part of a network of reactions for the thermal atomic layer deposition of CoSi2 on itself. The slab was cut from the crystal at rev-vdW-DF2's lattice (a = 5.349 Å), and is 10.7 Å thick, with its lowest 50% of atoms held and Si outermost. In rev-vdW-DF2 it had the lowest surface energy of 18 endings of 9 low-index faces that aren't polar, each in its smallest cell, at chemical potentials midway between those of the film's equilibria with its two neighbouring solids. In rev-vdW-DF2's tests of this slab with Cl, CO and an adatom, a finer k-mesh than the energies' moved an energy of adsorption by up to 0.02 eV (1.6%), a wider cell (where the site was the same) by 0.01 eV (1.2%), and more held layers by 0.09 eV (7.5%), where the percentages are of those energies' mean size.", "method": "Plane-wave PAW DFT in our DFT code. rev-vdW-DF2 made the structures and vibrations, from starts that learned potentials proposed, and r²SCAN+rVV10, optB88-vdW and RPBE are single points on those structures. optB88-vdW is close kin to rev-vdW-DF2, so their agreement shows little. RPBE has no dispersion, so it binds large fragments too weakly, to the slab and to each other. A star marks what is adsorbed. Energies are electronic, with no zero-point energy unless they say so. PET-MAD ran with D3 dispersion. The slab is Co48Si96, with its lowest 72 atoms held, in a cell of 1.49 nm² by 35 Å, with a dipole correction. Its k-mesh is 2×2 shifted for structures and 3×3 shifted for energies, which are extrapolated from a Gaussian smearing of 0.2 eV. Each energy had a search for lower electronic states. rev-vdW-DF2's also tested for a magnet, and the other methods have spin only where it found one. In a bond or a structure the slab's atoms are marked (s) and the layer's (l), and z is from the slab's highest atom under the layer alone. Atoms count as bonded within 1.22 times the sum of their covalent radii plus 0.1 Å, and hollows of different stacking aren't told apart. Wavenumbers are with the slab held still, so by the reduced mass the stretch of a bond to one of its atoms is too low, by up to about half where that atom is much the lighter. The layer is held still too, so the stretch of a heavy atom's bond to one of its light atoms can be several times too low. The layer's copies are spectators, and whatever the equation names is added to them. Every structure has that same count, which stay whole on the slab but are arranged anew, and its energy is taken against the layer alone, as its own search arranged it, which needn't be the lowest way. What is added can squeeze the spectators into the rest of a small cell, which can cost more than on a wide face at this coverage. Only a metal atom that is added, bare or in a complex, may bond to spectators, and not if one of its ligands is their like. Any other bond to one counts as another species, and so as another step. Whether such a layer would form, or last at a process's temperature, isn't tested here.", "the_layer_alone_in_rev-vdW-DF2": {"copies_by_their_bonds": {"C to 1 Si": 2, "C to 1 Co (×2); C to 1 Si": 2, "C to 1 Si (×3)": 1}}, "known_errors": ["Against 9 binding energies of H, O and small molecules on Ru, Rh and Ir, derived from measurements, the mean absolute error was 0.33 eV (29% of the mean size) in rev-vdW-DF2, 0.49 (43%) in r²SCAN+rVV10, 0.33 (29%) in optB88-vdW and 0.29 (25%) in RPBE. In rev-vdW-DF2, all of them were too strong. RPBE's error is mostly that of NH₃ and two alkanes, which it binds too weakly or not at all. In rev-vdW-DF2, 7 differences between them of over 0.2 eV (0.61 on average) were 25% off, and 100% had the right sign. So rev-vdW-DF2 missed our pass mark (0.2 eV and 25%, with differences under 50% off and 85% right in sign). Trends between faces are barely tested. No measured case had a halogen, a precursor or a large ligand, or was on Mo or a compound.", "In all 26 whole reactions that were checked against tabulated enthalpies (of metal halides, carbonyls and RuO₄), all four methods put the way from the gaseous precursor to the film too far uphill, by a mean 1.6 to 1.9 eV a molecule (47% to 57% of the mean size). Their spread doesn't show this error, and how it's shared among the steps is unknown.", "That check is of clean faces. Among spectators only two values were checked, water's binding among O on Ru and CO's barrier to burning among O on Rh (with 0.44 of a layer, against the measured 0.5), and the mean absolute error was 0.18 eV (20% of the mean size) in rev-vdW-DF2, 0.33 (37%) in r²SCAN+rVV10, 0.18 (21%) in optB88-vdW and 0.27 (30%) in RPBE. These are too few for a pass.", "A lower arrangement may exist. A fragment that is no step's reactant has seldom had such a start.", "Of 161 random states and tops on covered faces, a search twice as long from another seed found one lower by over 0.1 eV for 29 (18%), by 1.12 eV at most, and only a higher one for 25. It found one for 1 of the 2 that had none.", "In 14 random cases with no spin in the narrower cells, VASP's r²SCAN+rVV10 gave the saddles' heights over their two ends within 0.008 eV of this program's on average (1.0% of their mean size), and 0.04 eV at worst."], "search": "The learned potential PET-MAD relaxed 112 starts, and then 64 changes to the lowest. The starts brought the free molecule down onto the layer or into a hole in it, or took its poses from the clean face, so a lower form may lie behind a barrier. Some were set aside, as a spectator rose out of contact with the slab (4 starts); two spectators came within bonding distance (1 start). Another learned potential relaxed the lowest again. DFT relaxed 5 of the proposed structures.", "reaction": "CoCp(CO)2(g) → CoCp(CO)2*", "its_energy_eV": {"covered": {"rev-vdW-DF2": -0.64, "r²SCAN+rVV10": -0.77, "optB88-vdW": -0.84, "RPBE": 0.43, "range": "1.27 eV, 190% of their mean size (0.20 eV without RPBE)", "signs": "differ, but only by RPBE's"}, "clean": {"rev-vdW-DF2": -1.32, "r²SCAN+rVV10": -1.62, "optB88-vdW": -1.33, "RPBE": 0.05}}, "rise_from_the_clean_face_eV": {"rev-vdW-DF2": 0.68, "r²SCAN+rVV10": 0.86, "optB88-vdW": 0.48, "RPBE": 0.38, "range": "0.48 eV, 80% of their mean size (0.38 eV without RPBE)", "signs": "agree"}, "in_rev-vdW-DF2": {"bonded": "it lies clear of the slab", "bonded_on_the_clean_face": "Co to 1 Co and 1 Si; C to 1 Co", "bonds_to_the_slab_Å": "none, and the nearest contact is 3.29 Å", "own_bonds_Å": {"Co1–C2": 2.06, "Co1–C4": 2.11, "C2–C4": 1.45, "Co1–C6": 2.11, "C4–C6": 1.41, "Co1–C8": 2.07, "C6–C8": 1.45, "Co1–C10": 2.09, "C2–C10": 1.43, "C8–C10": 1.43, "Co1–C12": 1.72, "C12–O13": 1.16, "Co1–C14": 1.73, "C14–O15": 1.16}, "bader_charge_e": -0.03, "bader_charges_e": {"Co1": 0.63, "C2": -0.12, "C4": -0.09, "C6": -0.09, "C8": -0.12, "C10": -0.1, "C12": 0.9, "O13": -1.13, "C14": 0.9, "O15": -1.12}, "work_function_eV": {"the_layer_alone": 4.11, "with_it": 4.1}, "wavenumbers_cm-1": "20 34 37 41 49 56 85 101 115 120 331 354 365 385 476 517 548 580 581 597 634 789 805 822 823 856 889 915 983 1012 1045 1055 1108 1248 1335 1350 1391 1433 1962 2012 3102 3127 3136 3146 3161", "to_the_nearest_spectators_Å": ["H9–H(l) 2.34", "H11–H(l) 2.36", "H3–C(l) 2.65"], "structure_Å": "Co1 0.00 0.00 5.23; C2 1.77 -0.89 4.68; H3 2.66 -0.33 4.41; C4 1.43 -1.33 6.02; H5 2.02 -1.15 6.91; C6 0.18 -1.98 5.95; H7 -0.37 -2.40 6.78; C8 -0.25 -1.95 4.57; H9 -1.19 -2.36 4.21; C10 0.75 -1.32 3.78; H11 0.72 -1.15 2.71; C12 0.61 1.60 5.43; O13 1.05 2.66 5.56; C14 -1.65 0.48 5.34; O15 -2.77 0.79 5.42; H(l) -2.91 -2.02 2.65; H(l) -0.30 -3.07 1.79; C(l) 4.56 0.38 2.70"}, "notes": ["CoCp(CO)2* is bound differently on the clean face (Co to 1 Co and 1 Si; C to 1 Co), so the two faces' values are of unlike states."], "run_times": ["a search for a fragment's layers with the learned potential PET-MAD (244 atoms): 6,794 s on 16 vCPUs (AMD EPYC).", "anneals by molecular dynamics, and relaxations with a learned potential, and not DFT (194 atoms): 137 s on one shared H100.", "relaxations with a learned potential, and not DFT, 2 runs (194 to 209 atoms): 3 to 4 s each on one shared H100.", "rev-vdW-DF2 relaxation of a slab in our DFT code, 10 runs (194 to 209 atoms): 466 to 2,425 s each on 16 vCPUs (AMD EPYC, Intel Xeon).", "rev-vdW-DF2 single point on a slab in our DFT code, with a search for lower electronic states, 3 runs (194 atoms): 76 to 832 s each on 16 vCPUs (AMD EPYC, Intel Xeon).", "a search for a fragment's poses with the learned potential PET-MAD (159 atoms): 2,742 s on 16 vCPUs (AMD EPYC).", "a search for a fragment's poses among spectators with the learned potential PET-MAD (209 atoms): 7,524 s on 16 vCPUs (Intel Xeon).", "a run of our DFT code that needed more memory (194 atoms): 321 s on 16 vCPUs (AMD EPYC).", "rev-vdW-DF2 single point on a slab in our DFT code, with a search for lower electronic states, 3 runs (194 to 209 atoms): 415 to 864 s each on 32 vCPUs (AMD EPYC, Intel Xeon).", "r²SCAN+rVV10 single point on a slab in our DFT code, with a search for lower electronic states, 2 runs (194 atoms): 392 to 447 s each on 16 vCPUs (AMD EPYC).", "optB88-vdW single point on a slab in our DFT code, with a search for lower electronic states, 2 runs (194 atoms): 108 to 207 s each on 16 vCPUs (AMD EPYC, Intel Xeon).", "RPBE single point on a slab in our DFT code, with a search for lower electronic states, 2 runs (194 atoms): 113 to 132 s each on 16 vCPUs (AMD EPYC, Intel Xeon).", "rev-vdW-DF2 force constants of an adsorbate by finite differences in our DFT code, 3 runs (209 atoms): 1,420 to 4,299 s each on 16 vCPUs (Intel Xeon).", "r²SCAN+rVV10 single point on a slab in our DFT code, with a search for lower electronic states, 2 runs (209 atoms): 242 to 406 s each on 32 vCPUs (AMD EPYC, Intel Xeon).", "optB88-vdW single point on a slab in our DFT code, with a search for lower electronic states, 2 runs (209 atoms): 79 to 96 s each on 32 vCPUs (AMD EPYC).", "RPBE single point on a slab in our DFT code, with a search for lower electronic states, 2 runs (209 atoms): 59 to 78 s each on 32 vCPUs (AMD EPYC, Intel Xeon).", "rev-vdW-DF2 relaxation with a molecule's height held in our DFT code, with the learned potential PET-MAD choosing the steps, 2 runs (209 atoms): 622 to 1,178 s each on 16 vCPUs (AMD EPYC)."]}